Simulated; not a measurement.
{"formula": "Na2ReBr6", "space_group": "R-3", "property": "band gap and magnetic moments under pressure", "method": {"name": "r²SCAN+rVV10, from cells of slightly less and more volume with the shape and atoms relaxed, at 0 K", "program": "dft", "known_error": "In our tests of r²SCAN on nine mostly stiff crystals without moments, the gap's dE/d ln V was on average 1.0 eV from the measured one and its dE/dP 7 meV per GPa, though a soft crystal's error per GPa can be many times that, and those tests say nothing of a magnet's slopes."}, "notes": ["Its molecules, chains or layers are only weakly bound to one another, so the modulus, and any slope per GPa, is rough.", "The slopes leave out spin–orbit coupling, which can change them.", "The remaining notes are on the crystal's structure and ground state.", "Without a U, the gap in r²SCAN+rVV10 of a compound with moments on an open d shell can be several times too narrow.", "With spin–orbit coupling a gap in r²SCAN+rVV10 is usually too narrow, so it needn't be nearer the real one than the gap without.", "The magnetic orders were compared without spin–orbit coupling, which is strong on Re, and can change which is lowest.", "r²SCAN+rVV10 can choose the wrong magnetic order, or give one to a crystal that really has none."], "values": {"gap_slope_with_pressure_meV_per_GPa": -103, "gap_slope_with_log_volume_eV": 1.5, "least_direct_gap_slope_with_log_volume_eV": 1.11, "log_moment_slope_with_log_volume": 0.09, "hydrostatic_bulk_modulus_GPa": 14.5}, "structure": {"cell": {"a": 7.028, "c": 17.907}, "sites": [["Na", "6c", 0, 0, 0.3163], ["Re", "3a", 0, 0, 0], ["Br", "18f", 0.0315, 0.3059, 0.0826]], "relaxed_in": "r²SCAN+rVV10", "starting_structure": "a calculated one, made by putting other elements into a structure from the Materials Project or the Crystallography Open Database and relaxing it with the learned potential PET-OMat"}, "ground_state": {"method": "r²SCAN+rVV10", "program": "dft", "energy_above_hull_meV_per_atom": 0, "band_gap_eV": 1.78, "band_gap_with_spin_orbit_eV": 1.6, "magnetic_order": "antiferromagnetic"}, "notes_on_the_results": {"notes": ["With 2% less and more volume (steps of 0.02 in ln V), and the shape and atoms relaxed, in the same magnetic order, the pressure changes by +0.32 and −0.26 GPa, which is a bulk modulus of 14.5 GPa. Each 1% of volume changes a by 0.23% and c by 0.54%.", "The r²SCAN+rVV10 gap changes by −31 meV when squeezed and by +29 meV when stretched, so dE/d ln V is 1.50 eV and dE/dP is −103.4 meV per GPa.", "The least direct gap changes by −23 meV when squeezed and by +21 meV when stretched, so its dE/d ln V is 1.11 eV and its dE/dP is −76.5 meV per GPa.", "The integral of the spin density's size, which is 0.36 μB per atom, changes by −0.20% when squeezed and by +0.18% when stretched, so d ln m/d ln V is 0.09."]}, "run_times": {"this_property": ["r²SCAN+rVV10 relaxation in a fixed cell, 11 runs (18 atoms, 80 k-points, spin-polarised): from 11 s (1 step) to 88 s (3 steps) on 16 vCPUs, summing to 7.0 min.", "r²SCAN+rVV10 single point with band energies, 3 runs (18 atoms, 80 k-points, bands at 50 k-points, spin-polarised): 29 to 33 s each on 16 vCPUs (Intel Xeon), summing to 94 s.", "Together these used 2.3 vCPU-hours."]}}